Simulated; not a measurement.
{"formula": "NiPt2", "space_group": "P-3m1", "property": "band gap", "method": {"name": "HSE06, without phonons or spin–orbit coupling", "program": "dft", "known_error": "In our tests HSE06 closed several narrow gaps, of up to 0.3 eV, and an optical one of 0.75 eV. A zero can also be false where the real crystal has a lower symmetry."}, "notes": ["The remaining notes are on the crystal's structure and ground state.", "r²SCAN can give a metal moments that are too large, or that the real one lacks, and can choose the wrong order."], "values": {"band_gap_eV": 0.0}, "structure": {"cell": {"a": 2.737, "c": 6.532}, "sites": [["Ni", "1a", 0, 0, 0], ["Pt", "2d", "1/3", "2/3", 0.3139]], "relaxed_in": "r²SCAN", "starting_structure": "a calculated one from the Alexandria database"}, "ground_state": {"method": "r²SCAN", "program": "dft", "energy_above_hull_meV_per_atom": 0, "band_gap_eV": 0.0, "band_gap_with_spin_orbit_eV": 0.0, "magnetic_order": "antiferromagnetic"}, "run_times": {"this_property": ["HSE06 single point with band energies (6 atoms, 200 k-points, bands at 5 k-points, spin-polarised): 40 s on 16 vCPUs (AMD EPYC).", "HSE06 single point (6 atoms, 200 k-points, spin-polarised): 17 s on 16 vCPUs (AMD EPYC).", "Together these used 15 vCPU-minutes."]}}